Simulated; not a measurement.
{"formula": "Ga3VO7", "space_group": "R3m", "property": "surface energy and band edges", "of": {"face": "(1 0 -1 1)", "terminations": ["O, with GaO at 0.51 Å beneath it as cut", "2 O, with 2 Ga at 0.73 Å beneath it as cut"]}, "method": {"name": "r²SCAN on a slab", "program": "dft"}, "notes": ["The cut breaks 15.1 Ga–O (1.94 to 2.03 Å) bonds per nm², for the two new faces together.", "The slab's two sides differ, so its energy and stress are their means, and any pair of numbers is in the order of the terminations.", "The slab is bare and stoichiometric. A learned potential (PET-OMat) chose its cut.", "The remaining notes are on the crystal's structure and ground state.", "In our tests on thirteen oxides of pentavalent V, the gap in r²SCAN was from 13% narrower than the measured one to 30% wider, and more often wider."], "caution": "Some of these results are doubtful; see the notes after them.", "structure": {"cell": {"a": 8.074, "c": 6.941}, "sites": [["Ga", "9b", 0.1253, 0.8747, 0], ["V", "3a", 0, 0, 0.594], ["O", "3a", 0, 0, 0.8521], ["O", "9b", 0.2031, 0.7969, 0.774], ["O", "9b", 0.2201, 0.7799, 0.1869]], "relaxed_in": "r²SCAN", "starting_structure": "a calculated one, made by putting other elements into a structure from the Materials Project or the Crystallography Open Database and relaxing it with the learned potential PET-OMat", "slab": {"atoms": 55, "thickness_A": 24.6, "surface_cell": {"a": 5.2, "b": 5.2, "gamma": 101.7}}}, "values": {"mean_surface_energy_J_per_m2": null, "ionisation_energy_eV": null, "electron_affinity_eV": null}, "ground_state": {"method": "r²SCAN", "program": "dft", "energy_above_hull_meV_per_atom": 22, "magnetic_order": "none"}, "notes_on_the_results": {"notes": ["As cut, the slab has an electric field inside, from a polar cut or from charge that passes between its sides, and it wasn't relaxed. Another termination of this face needn't have one. Such a field tilts a slab's levels, and makes its energy depend on its thickness. So its figures are unreliable, and none is given as a value."], "on_the_method": {"known_error": "None applies, since it gives no value."}}, "run_times": {"this_property": ["The learned potential PET-OMat, first guess at the structure, which DFT may not use (11 atoms): 11 s on 4 vCPUs (Intel Xeon).", "The learned potential PET-OMat, screening and relaxations of candidate slabs, 5 runs (at most 128 atoms): from 1.9 min (1 face) to 8.2 min (13 faces) on 16 vCPUs (AMD EPYC), summing to 19 min.", "r²SCAN single point, 17 runs: from 30 s (55 atoms, 16 k-points, cell with vacuum) to 10 min (99 atoms, 54 k-points, cell with vacuum) on 16 vCPUs (AMD EPYC), summing to 48 min.", "r²SCAN single point, 8 runs: from 9 s (11 atoms, 96 k-points) to 29 s (33 atoms, 6 k-points, cell with vacuum) on 4 vCPUs, summing to 2.5 min.", "r²SCAN relaxation in a fixed cell (33 atoms, 12 k-points, cell with vacuum, 5 steps): 40 s on 4 vCPUs (Intel Xeon 6975P-C).", "r²SCAN relaxation in a fixed cell (55 atoms, 12 k-points, cell with vacuum, 6 steps): 37 s on 16 vCPUs (AMD EPYC).", "r²SCAN single point with band energies (55 atoms, 16 k-points, bands at 29 k-points, cell with vacuum): 58 s on 16 vCPUs (AMD EPYC).", "r²SCAN single point with band energies, 2 runs (11 atoms, bands at 1 k-point): 7 s (54 k-points) and 8 s (4×4×4 k-mesh) on 4 vCPUs (AMD EPYC).", "HSE06 single point with band energies (11 atoms, 54 k-points, bands at 3 k-points): 17 s on 16 vCPUs (AMD EPYC).", "HSE06 single point (33 atoms, 6 k-points, cell with vacuum): 4.6 min on 16 vCPUs (AMD EPYC).", "Together these used 20 vCPU-hours.", "These runs were for 7 cuts of its faces together."]}}